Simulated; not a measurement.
{"formula": "Zn2MnTa2O8", "space_group": "C2/c", "property": "a calculation that gave no result", "of": {"calculation": "a search for hops corrected by DFT", "settings": {"ion": "O", "by": "vacancy", "directions": 1}}, "method": {"name": "a search for hops corrected by DFT, for the crystal as relaxed in r²SCAN+U (U = 1.7 eV on Mn)", "program": "UPET 0.3.1, and the DFT code"}, "notes": ["The remaining notes are on the crystal's structure and ground state.", "In our tests on oxides of divalent Mn or Ni, the gap in r²SCAN with a U was mostly too narrow, by up to 1.8 eV.", "r²SCAN+U can choose the wrong magnetic order, or give one to a crystal that really has none."], "structure": {"cell": {"a": 19.35, "b": 5.911, "c": 5.243, "beta": 90.22}, "sites": [["Zn", "8f", 0.22, 0.1522, 0.2341], ["Mn", "4e", 0, 0.156, 0.25], ["Ta", "8f", 0.1173, 0.3404, 0.7339], ["O", "8f", 0.0609, 0.1254, 0.5935], ["O", "8f", 0.0718, 0.3908, 0.0656], ["O", "8f", 0.1805, 0.396, 0.4354], ["O", "8f", 0.1941, 0.1466, 0.8649]], "relaxed_in": "r²SCAN+U (U = 1.7 eV on Mn)", "starting_structure": "a measured one from the Crystallography Open Database"}, "ground_state": {"method": "r²SCAN+U", "program": "dft", "energy_above_hull_meV_per_atom": 8, "magnetic_order": "antiferromagnetic"}, "notes_on_the_results": {"notes": ["No barrier is given for O by vacancies, since DFT didn't settle the saddle in 10 steps from the learned potential's structure. The search ran in the learned potential PET-OMat, in a supercell of 104 atoms that repeats every 7.9 Å, with the crystal's lattice held. The vacancy is made by removing O²⁻, against a uniform background charge. As the potential relaxes it in this supercell, without DFT, the vacancy is lowest at O4. It is 0.20 eV higher at O3, 0.55 eV higher at O1 and 1.02 eV higher at O2. In r²SCAN+U, O1 is the lowest, and O3 is 0.08 eV higher, O2 is 0.43 eV higher and O4 is 0.62 eV higher. As DFT relaxed O4, an atom moved 1.0 Å, so its energy may be another form's. As DFT relaxed O3, an atom moved 1.2 Å, so its energy may be another form's. Energies are counted from the vacancy's lowest form, and the potential's values, in the same supercell, are in brackets. Those values and all of the potential's other figures below come from structures that the potential relaxed and DFT didn't. The potential's figures are counted from its own lowest form, which it puts 0.55 eV below the one that is lowest in r²SCAN+U. The vacancy's hops calculated in r²SCAN+U are one from O1 to O2, of 2.94 Å, with its saddle at 1.15 eV (1.81); one from O3 to O2, of 2.55 Å along ⟨1 2 −1⟩, at 1.15 eV (1.29); one from O1 to O3, of 2.94 Å, at 2.73 eV (1.32). DFT's steps broke off before they had settled the saddle at 1.15 eV and the saddle at 2.73 eV, so each of those energies is only the last step's, and is no result. The potential's own energies, on structures that it relaxed and DFT didn't, give 1.81 eV in this supercell. DFT has no energy for the saddle that limits the path, so none of its figures counts as a value. The potential's own figures are also in doubt, since the vacancy's forms shift against each other by 0.65 eV between supercells of 104 and 312 atoms. Within one search, any second potential only recalculates the energies, with no atom moved, and its figures aren't given here."]}, "run_times": {"this_calculation": ["The learned potential PET-OMat, relaxations and nudged elastic bands for a vacancy's hops, then single points of the smaller cell in MACE-MPA-0 (103 atoms, at least 22 paths, minima and saddles relaxed again with 311 atoms): 4.2 h on 16 vCPUs (AMD EPYC).", "The learned potential PET-OMat, finite-difference Hessian to precondition DFT's steps, 7 runs (103 atoms): 62 s to 1.8 min each on 4 vCPUs, summing to 8.6 min.", "r²SCAN+U single point, 50 runs (103 atoms, 1 k-point, spin-polarised, charged cell): 21 to 59 s each on 16 vCPUs (AMD EPYC), summing to 24 min.", "Together these used 74 vCPU-hours."]}}